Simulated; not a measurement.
{"formula": "CuAlS2", "space_group": "I-42d", "property": "large polarons", "method": {"name": "r²SCAN, by Fröhlich's model and Feynman's solution of it, from the band masses, the Born charges and the vibrations at Γ", "program": "dft", "known_error": "In our tests on six simple semiconductors and halides, the electrons' coupling lay within 20% of the value that follows from measurements in five (listed by Devreese, arXiv:cond-mat/0004497) and was half of it in CuCl (whose measured phonon we took from memory), and holes, edges of d or f bands and compounds of Pb, Bi or Po weren't tested."}, "notes": ["Masses are in electron masses, at the polar phonons' energy from each band edge, and α is the Fröhlich coupling. The model leaves out short-range forces, which can trap a carrier whatever its α.", "Here k is in the reciprocal vectors of the cell that is given.", "The remaining notes are on the crystal's structure and ground state.", "r²SCAN puts Cu's and Ag's filled d levels too high, so such a compound's gap is typically 0.6 to 1.1 eV too narrow, and can close."], "values": {"electron_frohlich_coupling": 0.396, "electron_polaron_binding_meV": 22, "electron_polaron_mass_m_e": 0.42, "hole_frohlich_coupling": 0.719, "hole_polaron_binding_meV": 39, "hole_polaron_mass_m_e": 1.6, "mean_longitudinal_polar_phonon_meV": 54}, "structure": {"cell": {"a": 5.294, "c": 10.478}, "sites": [["Cu", "4a", 0, 0, 0], ["Al", "4b", 0, 0, 0.5], ["S", "8d", 0.2568, 0.25, 0.125]], "relaxed_in": "r²SCAN", "starting_structure": "a measured one from the Crystallography Open Database"}, "ground_state": {"method": "r²SCAN", "program": "dft", "energy_above_hull_meV_per_atom": 0, "magnetic_order": "none"}, "notes_on_the_results": {"notes": ["ε∞ is 6.00 and ε₀ is 7.92, and 1/ε∞ − 1/ε₀, as a mean over directions, is 0.0403. The longitudinal polar modes that screen most lie between 34 and 61 meV.", "Electrons, at Γ: the conductivity mass is 0.40, and α uses ⟨√m⟩² = 0.37, over 2 bands. Summed over the polar modes, α is 0.40, and with a mean phonon of 54 meV the length √(ħ/2mω) is 13.7 Å. The polaron is bound by 21.5 meV, and its mass is 0.42. By direction and band, the masses run from about 0.23 to 0.90 or more, so one mass stands for them only roughly. Another valley at the zone-boundary point k = (0, 0, 1), 0.13 eV further from the gap, is left out.", "Holes, at Γ: the conductivity mass is 1.4, and α uses ⟨√m⟩² = 1.3. Summed over the polar modes, α is 0.72, and with a mean phonon of 54 meV the length √(ħ/2mω) is 7.4 Å. The polaron is bound by 39.5 meV, and its mass is 1.6. By direction and band, the masses run from about 0.51 to 1.7 or more, so one mass stands for them only roughly.", "Each band within 0.12 eV of an edge is calculated out to 0.4 Å⁻¹ from it, and interpolated smoothly between the calculated directions. The conductivity mass is from the carriers' mean squared speed in those bands, by Boltzmann's weights. Their kT is set to two fifths of the phonons' energy, so that a parabolic band's current would be carried at that energy.", "For the coupling and the range of masses, a band is taken as a parabola in each direction, which understates α and the polaron's mass where it flattens further out. Where it doesn't reach the phonons' energy, the parabola is fitted where it comes nearest to that, and is rough. In the coupling, a split-off band counts by its Boltzmann factor at 300 K, or is left out if it's over 0.04 eV away and flat in some direction. A polaron's mass is the conductivity mass times the factor that Feynman's whole solution gives for the ellipsoid that best fits its band."]}, "run_times": {"this_property": ["r²SCAN DFPT Γ-point phonons, permittivity and Born charges with their ground state (8 atoms, 5×5×5 k-mesh, 6×6×6 k-mesh for the field's response in a reduced basis): 66 s on 16 vCPUs (AMD EPYC).", "r²SCAN single point with band energies, 4 runs (8 atoms, 75 k-points): from 4 s (bands at 3 k-points) to 6 s (bands at 49 k-points) on 4 vCPUs, summing to 20 s.", "Together these used 19 vCPU-minutes."]}}